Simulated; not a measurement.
{"formula": "K2SnSe3", "space_group": "P-1", "property": "electronic permittivity and Born charges", "method": {"name": "HSE06 perturbation theory, with the ions held, on the structure from r²SCAN+rVV10", "program": "dft", "known_error": "In our tests of HSE06 on 19 crystals without moments, the electronic permittivity was typically 2% from the measured one, and at worst 35% too low."}, "notes": ["The indices and the reflectance, at normal incidence, hold well below the gap and above the vibrations, and the polarisability is by Clausius and Mossotti's relation. A single permittivity is a mean over directions, and the single index and the reflectance follow from the mean electronic permittivity. The principal indices are listed lowest first, and the birefringence is their spread.", "Tensors have x along a and y in the plane of a and b, and a Born tensor is that of the atom at its site's listed position, with a row for each direction of the field. An element's sites are numbered in the structure's order.", "The structure's stability wasn't tested in HSE06.", "The values leave out spin–orbit coupling.", "The remaining notes are on the crystal's structure and ground state.", "A real form can lie above another if it is made at high pressure or temperature. DFT can also misrank two forms, as r²SCAN puts rutile above anatase, and hcp Co above bcc.", "The gap in r²SCAN+rVV10 is typically 20 to 30% too narrow, by our tests."], "caution": "Some of these results are doubtful; see the notes after them.", "values": {"electronic_permittivity": 4.2, "refractive_index": 2.05, "principal_refractive_indices": [1.977, 2.052, 2.118], "birefringence": 0.141, "reflectance_below_the_gap": 0.119, "electronic_polarisability_Å3_per_formula_unit": 24.0, "electronic_permittivity_tensor": [[4.0, -0.1, -0.18], [-0.1, 4.22, 0.05], [-0.18, 0.05, 4.39]], "born_charges_e": [{"site": "K1", "mean": 1.21, "tensor": [[1.23, -0.12, -0.03], [-0.03, 1.13, 0.31], [-0.01, 0.12, 1.26]]}, {"site": "K2", "mean": 1.24, "tensor": [[1.13, 0.14, 0], [0.01, 1.32, -0.21], [-0.03, -0.11, 1.26]]}, {"site": "Sn", "mean": 2.5, "tensor": [[1.64, -0.08, -0.27], [-0.15, 2.59, 0.23], [-0.29, 0.3, 3.26]]}, {"site": "Se1", "mean": -1.67, "tensor": [[-1.28, 0.36, 0.18], [0.23, -2.31, -0.14], [0.19, -0.3, -1.42]]}, {"site": "Se2", "mean": -1.62, "tensor": [[-1.57, -0.23, -0.03], [-0.07, -1.22, -0.44], [0.11, -0.49, -2.06]]}, {"site": "Se3", "mean": -1.65, "tensor": [[-1.16, -0.06, 0.15], [0.01, -1.5, 0.25], [0.03, 0.46, -2.29]]}]}, "structure": {"cell": {"a": 6.83, "b": 7.545, "c": 8.573, "alpha": 75.65, "beta": 75.42, "gamma": 67.86}, "sites": [["K", "2i", 0.1094, 0.2087, 0.1071], ["K", "2i", 0.3673, 0.5247, 0.3121], ["Sn", "2i", 0.3464, 0.065, 0.6908], ["Se", "2i", 0.1438, 0.4097, 0.7123], ["Se", "2i", 0.2698, 0.9448, 0.4578], ["Se", "2i", 0.3616, 0.8067, 0.9356]], "relaxed_in": "r²SCAN+rVV10", "starting_structure": "a calculated one from the Materials Project"}, "ground_state": {"method": "r²SCAN+rVV10", "program": "dft", "energy_above_hull_meV_per_atom": 8, "magnetic_order": "none"}, "notes_on_the_results": {"notes": ["Those differ slightly, which adds to the error of any difference between the runs, and can by itself fail a check.", "The field's k-mesh was a little too coarse. So HSE06's response is corrected by two thirds of the change that r²SCAN shows from that mesh to a converged one, since HSE06's electronic permittivity changed by about that share in our tests. Uncorrected, the mean electronic permittivity is 4.11.", "The remaining notes are on the crystal's structure and ground state.", "The crystal lies 8 meV per atom above another structure of this formula, one built by analogy with a form of K₂SnTe₃, in space group Cmce."]}, "run_times": {"this_property": ["HSE06 single point (12 atoms, 12 k-points): 20 s on 16 vCPUs (AMD EPYC).", "HSE06 DFPT permittivity and Born charges with their ground state (12 atoms, 12 k-points): 15 min on 16 vCPUs (AMD EPYC).", "r²SCAN DFPT permittivity and Born charges with their ground state (12 atoms, 12 k-points): 66 s on 16 vCPUs (AMD EPYC).", "r²SCAN DFPT permittivity and Born charges with their ground state (12 atoms, 48 k-points, further k-points of its own for the field's response): 34 s on 16 vCPUs (AMD EPYC).", "Together these used 4.5 vCPU-hours."]}}